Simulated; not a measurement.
{"material": "amorphous La₈₁Ti₁₉ oxide", "family": "amorphous high-κ oxides", "design": {"base": "La", "second": "Ti", "second_percent": 19, "third": null, "third_percent": 0, "fourth": null, "fourth_percent": 0, "nitrogen": 0}, "nominal_atomic_percent": {"La": 31.21, "O": 61.46, "Ti": 7.32}, "method": "One cell of this glass, which learned potentials quenched from the melt and DFT then relaxed. One cell's values scatter about the glass's. Springs kept the hot anions from pairing. So fast a quench leaves more disorder than a real glass has, and the composition may really crystallise or unmix. VASP then calculated the cells in r²SCAN+rVV10 at one k-point, without spin. A cell counts as relaxed if no force is over 0.15 eV/Å. A learned potential proposes how the ions follow a strain or a field, and directions in which it slides are pinned. That can leave one cell's modulus a fifth too high. The moduli are Voigt's averages, an upper bound. Neighbours are counted within 1.32 times the cation's usual distance to its three nearest anions, and their means are over the cations. The mean bond length averages each kind of bond's median. The formation energy is from the elements' crystals and molecules, whose runs had their own cutoff and k-meshes, with no correction. The electrons' responses are plain r²SCAN's. The spectrum is of independent electrons on a finer mesh, with the empty bands raised by HSE06's shift. Tauc's line is fitted where α is 30,000 to 200,000 per cm, and no gap is given where it ends well below the cells' lowest transitions. The index is at 633 nm, from ε∞ in a finite field, with that spectrum's dispersion.", "check_against_measurements": {"summary": "Against measurements on dense films and bulk glasses of oxides and oxynitrides, this method's mean error, and its root-mean-square error in a change, were: density 1% low and 5% (45 cases); Young's modulus 18% low and 21% (29 cases); index 1% high and 3% (34 cases); dielectric constant κ 3% low and 37% (76 cases); Tauc gap 13% low and 23% (31 cases, and 1 with no value). Over amorphous materials of all sorts, they were 1% high and 2% for 50 bond lengths, and 1% high and 13% for 53 coordination numbers. No formation energy or thermal conductivity was compared.", "properties": {"density": {"bar": "met", "least_change_taken_as_resolved": "12%"}, "Young's modulus": {"bar": "missed, with an error in a change of 21% (23% among films), against a bar of 11% and 64% for predicting no change", "least_change_taken_as_resolved": "26%"}, "refractive index": {"bar": "missed, with an error in a change of 4.1% among films, against a bar of 3.5% and 19% for predicting no change", "least_change_taken_as_resolved": "7%"}, "dielectric constant κ": {"bar": "missed, with an error in a change of 37% (45% among films), against a bar of 15% and 90% for predicting no change", "least_change_taken_as_resolved": "57%"}, "Tauc gap": {"bar": "missed, with an error in a change of 23%, against a bar of 9% and 39% for predicting no change", "least_change_taken_as_resolved": "26%"}, "mean bond length": {"bar": "missed, with an error in a change of 2.7% among films, against a bar of 2% and 22% for predicting no change", "least_change_taken_as_resolved": "4%"}, "mean coordination number": {"bar": "missed, with an error in a change of 13% (15% among films), against a bar of 10% and 69% for predicting no change", "least_change_taken_as_resolved": "17%"}}}, "known_limit": "In the comparison with measurements, five of nine films with much La or Zr had a calculated κ of 1.6 to 1.8 times the measured one, though two of LaLuO₃ had a third too little. So a rise in κ that comes from adding either may not be real.", "atoms_in_the_cell": {"La": 32, "O": 64, "Ti": 8}, "density_g_per_cm3": 5.833, "youngs_modulus_gpa": 84.065, "mean_coordination": 6.325, "mean_bond_length_angstrom": 2.374, "formation_energy_ev_per_atom": -3.663, "static_dielectric_constant": 23.624, "refractive_index": 2.098, "tauc_gap_ev": 4.622, "bulk_modulus_gpa": 84.495, "shear_modulus_gpa": 31.504, "electronic_dielectric_constant": 4.249, "hse06_gap_between_levels_at_gamma_ev": 4.653, "failures": [], "structure_from_the_learned_potential": {"cubic_cell_side_angstrom": 11.851, "positions_angstrom": {"La": [[5.708, 10.232, 0.43], [6.807, 7.714, 9.709], [10.232, 4.416, 2.22], [5.189, 10.527, 4.143], [8.699, 1.548, 5.686], [3.236, 1.843, 10.333], [2.565, 10.748, 1.487], [0.383, 7.728, 0.993], [2.811, 10.576, 6.792], [11.296, 11.148, 3.512], [8.519, 1.139, 1.871], [2.19, 8.3, 4.028], [4.837, 6.805, 2.51], [1.626, 4.695, 4.232], [4.735, 2.183, 6.182], [0.804, 2.096, 7.195], [8.649, 8.822, 6.991], [1.221, 4.819, 9.051], [7.382, 4.505, 4.253], [10.302, 5.338, 6.768], [10.032, 2.617, 10.144], [6.394, 4.64, 11.759], [0.73, 10.382, 10.11], [6.648, 11.454, 8.2], [3.023, 7.643, 10.131], [4.929, 6.954, 6.292], [10.196, 6.53, 10.211], [7.336, 3.761, 8.402], [0.476, 1.731, 0.752], [9.249, 10.232, 11.257], [2.372, 4.753, 0.67], [4.67, 2.288, 2.278]], "O": [[4.656, 4.617, 1.625], [0.819, 9.543, 2.491], [1.809, 8.993, 8.499], [5.537, 2.883, 10.094], [2.98, 2.587, 4.111], [8.851, 8.001, 2.716], [3.146, 6.238, 4.703], [6.858, 1.697, 7.119], [6.619, 2.357, 0.711], [10.822, 9.55, 8.062], [4.707, 11.808, 1.9], [10.76, 4.415, 8.918], [10.354, 1.594, 7.583], [0.018, 6.85, 3.483], [0.67, 3.855, 2.133], [8.86, 11.637, 3.847], [2.76, 11.144, 4.307], [1.065, 9.145, 5.901], [8.503, 7.952, 11.444], [4.167, 9.125, 2.481], [5.0, 11.536, 6.516], [6.082, 2.425, 4.243], [3.386, 4.752, 10.42], [2.038, 9.073, 11.631], [0.546, 4.256, 6.234], [5.842, 5.538, 9.481], [10.467, 11.69, 1.372], [7.251, 9.49, 4.99], [10.053, 9.34, 4.371], [8.898, 11.295, 7.052], [0.54, 11.685, 7.905], [6.434, 7.065, 0.768], [7.933, 5.241, 1.88], [7.101, 10.141, 2.316], [10.122, 6.335, 0.826], [2.432, 6.682, 1.946], [0.287, 1.158, 4.993], [7.857, 1.546, 9.667], [7.473, 11.771, 0.012], [1.828, 0.114, 11.383], [10.67, 7.553, 6.04], [8.477, 3.884, 6.333], [6.377, 8.341, 7.525], [0.796, 2.722, 10.289], [8.838, 6.793, 8.316], [7.955, 9.833, 9.342], [4.896, 8.816, 10.512], [9.038, 2.788, 3.529], [3.996, 8.946, 5.463], [5.377, 4.328, 7.142], [6.091, 6.365, 4.41], [3.377, 6.109, 8.132], [9.506, 5.803, 4.383], [0.972, 6.173, 11.008], [0.112, 6.797, 8.217], [2.602, 1.049, 6.257], [10.094, 2.63, 0.663], [5.249, 0.197, 10.396], [11.116, 8.835, 11.044], [1.346, 0.64, 2.589], [3.091, 3.176, 8.244], [8.429, 4.453, 10.488], [10.45, 11.795, 9.858], [2.946, 2.448, 0.627]], "Ti": [[10.5, 11.631, 8.047], [10.32, 7.433, 4.177], [8.317, 9.791, 3.627], [4.312, 4.677, 8.736], [0.228, 8.417, 7.373], [6.555, 1.407, 10.909], [8.324, 7.0, 1.253], [2.008, 1.007, 4.364]]}}, "structure_relaxed_by_dft": {"cubic_cell_side_angstrom": 11.854, "positions_angstrom": {"La": [[5.719, 10.249, 0.412], [6.814, 7.708, 9.709], [10.233, 4.406, 2.225], [5.195, 10.505, 4.15], [8.696, 1.536, 5.689], [3.24, 1.87, 10.333], [2.579, 10.758, 1.484], [0.388, 7.727, 0.991], [2.781, 10.579, 6.768], [11.304, 11.151, 3.494], [8.516, 1.134, 1.872], [2.187, 8.305, 4.028], [4.865, 6.804, 2.521], [1.652, 4.685, 4.231], [4.733, 2.167, 6.188], [0.778, 2.099, 7.193], [8.646, 8.837, 6.979], [1.223, 4.827, 9.066], [7.386, 4.482, 4.257], [10.302, 5.348, 6.769], [10.029, 2.636, 10.155], [6.4, 4.642, 11.766], [0.715, 10.395, 10.116], [6.643, 11.452, 8.22], [3.018, 7.666, 10.132], [4.912, 6.94, 6.302], [10.204, 6.558, 10.196], [7.327, 3.775, 8.397], [0.483, 1.732, 0.748], [9.245, 10.229, 11.307], [2.39, 4.756, 0.672], [4.674, 2.28, 2.289]], "O": [[4.662, 4.611, 1.663], [0.828, 9.549, 2.476], [1.801, 9.018, 8.493], [5.527, 2.893, 10.095], [2.992, 2.579, 4.12], [8.878, 7.994, 2.699], [3.164, 6.248, 4.679], [6.861, 1.689, 7.128], [6.61, 2.366, 0.718], [10.825, 9.561, 8.073], [4.721, 11.805, 1.913], [10.767, 4.411, 8.899], [10.338, 1.602, 7.615], [0.04, 6.845, 3.495], [0.673, 3.871, 2.13], [8.871, 11.642, 3.852], [2.761, 11.146, 4.305], [1.05, 9.145, 5.894], [8.502, 7.947, 11.445], [4.18, 9.122, 2.499], [4.987, 11.532, 6.533], [6.088, 2.369, 4.246], [3.393, 4.755, 10.431], [2.04, 9.083, 11.636], [0.536, 4.247, 6.197], [5.841, 5.54, 9.471], [10.461, 11.678, 1.364], [7.261, 9.501, 4.966], [10.064, 9.337, 4.36], [8.904, 11.293, 7.064], [0.533, 11.702, 7.935], [6.435, 7.026, 0.748], [7.936, 5.236, 1.896], [7.162, 10.142, 2.258], [10.123, 6.318, 0.813], [2.462, 6.704, 1.911], [0.269, 1.124, 4.992], [7.858, 1.597, 9.684], [7.472, 11.796, 11.842], [1.837, 0.125, 11.366], [10.656, 7.568, 6.045], [8.479, 3.893, 6.33], [6.397, 8.323, 7.518], [0.791, 2.76, 10.331], [8.849, 6.798, 8.306], [7.93, 9.845, 9.381], [4.901, 8.805, 10.539], [9.049, 2.772, 3.527], [3.989, 8.942, 5.479], [5.355, 4.323, 7.133], [6.091, 6.334, 4.436], [3.377, 6.117, 8.139], [9.515, 5.796, 4.371], [0.976, 6.184, 11.015], [0.12, 6.801, 8.212], [2.586, 1.053, 6.261], [10.098, 2.625, 0.665], [5.236, 0.208, 10.364], [11.109, 8.843, 11.061], [1.354, 0.644, 2.592], [3.072, 3.175, 8.254], [8.425, 4.485, 10.494], [10.434, 11.8, 9.89], [2.959, 2.449, 0.634]], "Ti": [[10.489, 11.646, 8.078], [10.336, 7.42, 4.183], [8.341, 9.8, 3.605], [4.31, 4.676, 8.736], [0.218, 8.426, 7.376], [6.544, 1.426, 10.911], [8.34, 6.983, 1.246], [2.001, 1.002, 4.374]]}}, "run_times": ["melt and quench on the learned potential PET-MAD-S 1.6 (with VASP's single points, to correct its pressure), 6 runs (101 to 104 atoms): 5,609 to 8,663 s each on 4 vCPUs (AMD EPYC, Intel Xeon).", "r²SCAN+rVV10 relaxation in VASP, 6 runs (101 to 104 atoms): 966 to 4,099 s each on 16 vCPUs (AMD EPYC, Intel Xeon).", "r²SCAN response to a field in VASP, 4 runs (101 to 104 atoms): 4,170 to 6,580 s each on 16 vCPUs (AMD EPYC).", "r²SCAN+rVV10 force constants in VASP, 4 runs (101 to 104 atoms): 2,135 to 3,058 s each on 16 vCPUs (AMD EPYC).", "r²SCAN+rVV10 elastic constants in VASP, 6 runs (101 to 104 atoms): 2,058 to 6,061 s each on 16 vCPUs (AMD EPYC, Intel Xeon).", "HSE06 levels in VASP, 4 runs (101 to 104 atoms): 477 to 770 s each on 16 vCPUs (AMD EPYC, Intel Xeon).", "r²SCAN optical spectrum in VASP, 4 runs (101 to 104 atoms): 1,287 to 2,253 s each on 16 vCPUs (AMD EPYC, Intel Xeon).", "r²SCAN response to a field in VASP (again, by damped steps, as the Born charges had missed their sum rule) (104 atoms): 5,943 s on 16 vCPUs (AMD EPYC)."]}